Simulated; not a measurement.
{"formula": "LiSb4F13", "space_group": "I-4", "property": "relaxed structure and formation energy", "method": {"name": "r²SCAN", "program": "our DFT code", "known_error": "On oxides and halides in our tests, it missed measured formation enthalpies by 0.07 eV per atom and volumes by 1% on average. Its competing phases and elements may have used any of our builds. Put on one zero, their energies agreed within 0.13 meV per atom in nine of ten, but about one magnetic run in fifty ended in another state."}, "notes": ["A learned potential took the relaxation's first steps, and DFT finished it. No distortion of lower symmetry was looked for, except any that an order of spins or orbitals brings, so the crystal may be unstable against one.", "The values with spin–orbit coupling rest on a further run, with no atom moved. All the others leave it out. In our tests on six compounds, our DFT code and VASP differed by 0.01 eV per atom on average in the coupling's effect on the formation energy.", "The hull is built from a list of measured and predicted phases of these elements, in the same method. Most of those were relaxed by a learned potential and then loosely by DFT, which in a few left the potential's cell as it was.", "A label such as F1 counts that element's sites, in the structure's order.", "The formation energy is relative to bcc Li, rhombohedral Sb and F₂ molecules.", "Our list of phases has no other structure of this formula, so none was compared.", "The gap of a halide in r²SCAN is typically 25 to 35% too narrow, by our tests."], "structure": {"cell": {"a": 9.762, "c": 5.544}, "sites": [["Li", "2a", 0, 0, 0], ["Sb", "8g", 0.0301, 0.2841, 0.4957], ["F", "2c", 0, 0.5, 0.25], ["F", "8g", 0.0553, 0.8595, 0.7077], ["F", "8g", 0.106, 0.3711, 0.8932], ["F", "8g", 0.0949, 0.7847, 0.247]], "relaxed_in": "r²SCAN", "before_relaxation": {"source": "a guess, made by putting other elements into another crystal's structure, and relaxing or resizing it with learned potentials", "space_group": "I-4", "cell": {"a": 9.532, "c": 5.67}, "sites": [["Li", "2a", 0, 0, 0], ["Sb", "8g", 0.0331, 0.2866, 0.5022], ["F", "2c", 0, 0.5, 0.25], ["F", "8g", 0.0604, 0.8578, 0.7117], ["F", "8g", 0.0969, 0.3687, 0.8944], ["F", "8g", 0.1002, 0.7836, 0.2625]]}}, "values": {"formation_energy_eV_per_atom": -2.53, "energy_above_hull_meV_per_atom": 34, "cohesive_energy_eV_per_atom": 3.82, "band_gap_eV": 5.25, "gap_is_direct": false, "least_direct_gap_eV": 5.35, "density_g_per_cm3": 4.66, "volume_Å3_per_atom": 14.68, "magnetic_order": "none", "formation_energy_with_spin_orbit_eV_per_atom": -2.52, "band_gap_with_spin_orbit_eV": 5.19, "least_direct_gap_with_spin_orbit_eV": 5.28, "dimensions_of_bonding": 3, "is_polar": false, "nearest_neighbours_Å": {"Sb–F": 1.96, "Li–F": 2.19}, "neighbours": {"Li": "8 F (4 at 2.19 and 4 at 2.67 Å)", "Sb": "6 F (3 at 1.96 to 2.01 and 3 at 2.48 to 2.72 Å) [SbF₃ trigonal pyramid; 1 more F at 2.95 Å]", "F1": "4 Sb at 2.53 Å", "F2": "2 Sb at 2.01 and 2.72 Å and 1 Li at 2.19 Å", "F3": "2 Sb at 1.98 and 2.48 Å (135° apart)", "F4": "1 Sb at 1.96 Å and 1 Li at 2.67 Å"}, "shortest_distances_of_other_pairs_Å": {"Li–Sb": 3.92, "Sb–Sb": 3.94}, "lowest_mixture_of_other_formulas": [{"formula": "LiSb2F7", "space_group": "Pnma", "share_of_atoms": 0.556, "formation_energy_eV_per_atom": -2.63, "structure_is_from": "the Materials Project"}, {"formula": "SbF3", "space_group": "Ama2", "share_of_atoms": 0.444, "formation_energy_eV_per_atom": -2.482, "structure_is_from": "the Materials Project"}], "energy_above_that_mixture_meV_per_atom": 34}, "notes_on_the_results": {"notes": ["Through its 8 F, Li shares edges with 4 Sb, and corners with 4 Sb. Through its 6 F, Sb shares an edge with 1 Li, and corners with 1 Li and 7 Sb (Sb–F–Sb 107 to 135°).", "No moments survive from a start with parallel spins.", "The band gap is indirect, from Γ to a point near k = (0.01, 0.01, 0.51). The least direct gap lies at a point near k = (0, 0, 0.42). Here k is in the reciprocal axes of the conventional cell."]}, "run_times": {"relaxation_and_ground_state": ["The learned potential PET-MAD, first guess at the structure, which DFT may not use (18 atoms): 11 s on 4 vCPUs (AMD EPYC).", "Our DFT code, r²SCAN single point, 2 runs (18 atoms): 8 s (24 k-points) and 26 s (32 k-points, spin-polarised) on 4 vCPUs (Intel Xeon).", "Our DFT code, r²SCAN relaxation (18 atoms, 32 k-points, 10 steps): 30 s on 4 vCPUs (Intel Xeon).", "Our DFT code, r²SCAN relaxation (18 atoms, 160 k-points, 2 steps): 13 s on 16 vCPUs (Intel Xeon).", "Our DFT code, r²SCAN single point with band energies, 2 runs (18 atoms, 32 k-points): 12 s (bands at 46 k-points) and 13 s (bands at 47 k-points) on 16 vCPUs (Intel Xeon).", "Our DFT code, r²SCAN single point with band energies (18 atoms, 32 k-points, bands at 30 k-points): 20 s on 4 vCPUs (Intel Xeon).", "Our DFT code, r²SCAN+SOC single point with band energies (18 atoms, 24 k-points, bands at 12 k-points): 15 s on 16 vCPUs (Intel Xeon).", "Together these used 20 vCPU-minutes."]}}